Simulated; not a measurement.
{"material": "amorphous InGaZnO₄", "defect": "Zr in place of In", "method": "These results are calculated by density functional theory, in the hybrid HSE06 unless a key names another functional. The film is modelled by 6 periodic cells, with no surface, which were chosen from 8 for a low energy and a wide gap. First the learned potential PET-MAD-S 1.6 quenched them from the melt at about 60 K/ps, with springs to keep hot anions from pairing. r²SCAN then aged each by keeping whichever of over 100 local disturbances lowered it, and r²SCAN+rVV10 relaxed it to zero stress. Plain r²SCAN then relaxed its atoms once more. Each site is a random In atom of a cell. The film only relaxes about the defect, and isn't melted or annealed with it, so an impurity that was there during growth may be bonded otherwise. Our plane-wave PAW DFT code relaxed each charge at fixed volume and spin, first in r²SCAN (500 eV) from distorted starts and from the neighbouring charges' structures, and then in HSE06 (450 eV) from the best of those, at the k-point (¼, ¼, ¼), with Γ too for the band edges. Spin–orbit coupling and zero-point motion are left out. Charged cells have Kumagai and Oba's correction, and vertical levels that of Gake et al., both in our own code, with the film's dielectric constants from perturbation theory in r²SCAN, at Γ in one to three of its cells.", "known_error": "In our tests, mostly on vacancies, H and main-group guests in oxides and nitrides, a site's thermodynamic level in HSE06 moved by 0.05 eV in VASP at the same structures (root mean square), by 0.2 in a cell four times as large, and by 0.2 with 60% more starts, which moved a mean of six sites by 0.1. Most hardly moved, and a few by 1 eV or more. Those starts moved HSE06's vertical levels by 0.4 eV, and formation energies in both HSE06 and r²SCAN by 0.2, apart from two sites in Si₃N₄. Where we compared them, HSE06's gaps of such cells lay from about 1.5 eV under measured ones (SiO₂ and AlN) to about 1 over (Nb₂O₅), so whether a level near an edge is in a real film's gap isn't settled.", "check_against_measurements": "In HSE06, eleven vertical levels in amorphous oxides were 0.9 eV from measured absorption, photoemission and detrapping energies (root mean square), which misses our bar of 0.6, though an absorption also has the attraction that these leave out. The error in a change was 1.2 eV, against 2.1 for predicting none. HSE06's thermodynamic levels in two silicate glasses failed against redox potentials in melts: under 80% of pairs were in order, and changes were worse than predicting none. A melt compensates each charge and these cells don't, and the errors follow the defect's charge, by about 1 eV for each unit.", "definitions": "A level is the Fermi level at which two relaxed charges are equal in energy, whatever barrier lies between them. A vertical level keeps the atoms of its first charge, and has no attraction between electron and hole. Each method's edges are its own highest filled and lowest empty levels of the same cell with nothing added. They can be tail states, and they and the film's own traps can lie on the miscoordinated atoms that a fast quench leaves. U is the level at which a charge gains an electron less that at which it loses one. It is given only at sites where every carrier is on or beside the defect, and the spin on the Zr changes in both steps with no bond between anions made or broken, so its mean needn't be the difference of the mean levels. A carrier counts as spread if under about half of it lies in a sphere of 15 atoms' volume. So small a cell can't hold a shallow, hydrogen-like state. A state with no unpaired electron is spin-restricted. Each method has its own state of each charge, which is the lowest that it found, except that one with a spread carrier has to be 0.7 eV lower to count, and one with a carrier trapped elsewhere 0.5 eV. Charges that weren't tried can be lower, as the film itself can trap further carriers. A bond is any contact within 0.45 Å of the covalent radii's sum that no third atom bridges at over 80°. Formation energies have the Fermi level at the method's own valence edge, and exchange atoms with ω-Zr and tetragonal In. They leave out what the glass itself gained, where undoing the defect shows a gain. If the Zr held all the change, its formal valence would be the charge plus 3. An atom's spin or share is that in its Voronoi cell.", "charges_tried": ["+1", "0", "−1"], "site": "6 of 6", "place_angstrom": [9.42, 7.43, 0.89], "bonds_of_the_In_that_was_there_in_r2scan": "O at 2.06, O at 2.13, O at 2.17, O at 2.26, O at 2.29, O at 2.30 Å", "the_host_cells_atoms_by_number_of_bonds_in_r2scan": {"Ga": {"4": 10, "5": 4, "6": 1}, "In": {"5": 8, "6": 7}, "O": {"3": 29, "4": 31}, "Zn": {"3": 1, "4": 10, "5": 4}}, "structure_before_relaxing_made_from_the_r2scan_host": {"lattice_angstrom": [[10.852, 0.009, 0.116], [0.005, 11.096, 0.023], [0.115, 0.02, 10.898]], "positions_angstrom": {"Ga1": [1.98, 8.16, 0.97], "Ga2": [5.51, 4.21, 3.62], "Ga3": [10.78, 1.68, 2.45], "Ga4": [3.16, 4.22, 8.77], "Ga5": [2.85, 0.72, 4.8], "Ga6": [7.01, 8.14, 6.9], "Ga7": [9.15, 3.21, 10.74], "Ga8": [-0.01, 5.17, 2.72], "Ga9": [3.76, 7.09, 9.47], "Ga10": [5.55, 5.18, 7.57], "Ga11": [4.86, 7.73, 2.02], "Ga12": [4.9, 6.99, 5.09], "Ga13": [1.64, 10.48, 9.37], "Ga14": [3.97, 1.52, 7.95], "Ga15": [0.06, 2.41, 5.04], "In16": [0.74, 5.44, 10.12], "In17": [9.33, 0.13, 10.84], "In18": [3.83, 9.48, 6.91], "In19": [6.89, 8.58, 10.39], "In20": [1.81, 6.89, 6.87], "In21": [9.7, 8.4, 8.48], "In22": [0.25, 2.29, 8.01], "In23": [10.63, 9.72, 3.07], "In24": [7.03, 9.74, 2.78], "In25": [8.84, 0.07, 5.67], "In26": [7.78, 1.88, 2.81], "In27": [2.65, 11.22, 1.82], "In28": [6.36, 1.34, 10.68], "In29": [6.59, 5.05, 0.94], "O30": [7.24, 0.03, 4.24], "O31": [2.4, 2.44, 8.46], "O32": [6.36, 2.83, 1.26], "O33": [9.89, 6.07, 4.13], "O34": [5.69, 9.21, 1.35], "O35": [6.45, 10.56, 9.72], "O36": [4.61, 5.48, 9.2], "O37": [4.25, 0.77, 0.54], "O38": [7.52, 0.29, 1.38], "O39": [4.84, 8.38, 10.06], "O40": [3.23, 7.75, 5.34], "O41": [2.32, 6.85, 10.66], "O42": [8.4, 1.73, 9.76], "O43": [2.53, 4.11, 10.57], "O44": [-0.14, 0.96, 6.41], "O45": [4.26, 1.05, 6.19], "O46": [8.71, 8.5, 2.8], "O47": [10.74, 3.49, 9.83], "O48": [7.59, 7.55, 8.59], "O49": [2.96, 8.03, 8.11], "O50": [9.97, 6.67, 9.68], "O51": [7.92, 4.44, 10.33], "O52": [2.38, 10.36, 5.8], "O53": [7.41, 1.24, 6.77], "O54": [4.79, 6.08, 1.21], "O55": [9.07, 9.21, 10.45], "O56": [1.63, 5.49, 5.31], "O57": [1.62, 2.02, 1.53], "O58": [10.26, 9.62, 5.09], "O59": [10.41, 0.04, 1.59], "O60": [4.02, 0.57, 3.37], "O61": [1.85, 5.41, 2.53], "O62": [0.33, 8.14, 1.71], "O63": [2.05, 2.44, 4.96], "O64": [2.31, 9.88, 11.06], "O65": [9.35, 2.55, 1.52], "O66": [4.03, 3.65, 2.54], "O67": [5.84, 9.59, 6.77], "O68": [3.09, 8.12, 2.42], "O69": [3.36, 10.88, 8.65], "O70": [6.24, 2.58, 4.07], "O71": [5.53, 6.85, 6.8], "O72": [7.85, 7.39, 5.49], "O73": [10.42, 3.55, 6.54], "O74": [10.58, 7.14, 6.85], "O75": [5.79, 7.75, 3.66], "O76": [4.19, 3.95, 7.16], "O77": [1.3, 11.23, 3.43], "O78": [8.48, 9.68, 7.24], "O79": [10.24, 5.44, 1.14], "O80": [9.61, 1.44, 4.08], "O81": [7.25, 4.56, 7.67], "O82": [7.41, 6.98, 0.69], "O83": [0.5, 0.83, 9.68], "O84": [4.46, 5.23, 4.71], "O85": [0.61, 9.52, 8.22], "O86": [7.01, 5.08, 3.0], "O87": [1.76, 5.32, 8.25], "O88": [5.48, 2.07, 8.86], "O89": [0.21, 3.41, 3.37], "Zn90": [6.93, 10.81, 7.91], "Zn91": [4.45, 10.25, 10.31], "Zn92": [3.23, 5.01, 1.14], "Zn93": [7.74, 6.73, 3.68], "Zn94": [10.51, 5.32, 5.87], "Zn95": [1.59, 2.38, 10.54], "Zn96": [7.19, 2.69, 8.01], "Zn97": [9.67, 7.8, 5.23], "Zn98": [2.2, 3.36, 3.05], "Zn99": [2.99, 4.13, 5.66], "Zn100": [5.96, 1.13, 5.34], "Zn101": [0.63, 10.22, 6.4], "Zn102": [4.82, 1.91, 2.2], "Zn103": [8.26, 5.74, 8.96], "Zn104": [2.43, 6.71, 3.83], "Zr105": [9.42, 7.43, 0.89]}}, "gap_in_hse06_ev": 2.77, "gap_in_r2scan_ev": 1.54, "levels": [{"charges": "+1/0", "above_valence_edge_in_hse06_ev": null, "below_conduction_edge_in_hse06_ev": null, "notes_on_hse06": ["Here there is no value, as a carrier is spread over the cell at charge 0."]}, {"charges": "0/−1", "above_valence_edge_in_hse06_ev": null, "below_conduction_edge_in_hse06_ev": null, "notes_on_hse06": ["Here there is no value, as a carrier is spread over the cell at charge 0 and −1."]}], "states_in_hse06": [{"charge": "+1", "unpaired_electrons": 0, "lowest_of_the_charges_tried_at_fermi_levels": "throughout the gap", "formation_energy_in_r2scan_ev": -6.81, "correction_included_in_hse06_ev": 0.19, "bonds_of_the_added_Zr": "O at 1.99, O at 2.07, O at 2.12, O at 2.16, O at 2.17, O at 2.20 Å", "unpaired_electrons_tried_in_either_method": [0], "starts": {"HSE06": 1, "r²SCAN": 6}, "largest_force_ev_per_angstrom": 0.026, "relaxed_positions_of_atoms_that_moved_over_0.15_angstrom": {"O46": [8.77, 8.53, 2.66], "O79": [10.25, 5.6, 1.18], "Zn93": [7.71, 6.61, 3.81]}}, {"charge": "0", "unpaired_electrons": 1, "carriers": "some spread over the cell", "bonds_of_the_added_Zr": "O at 1.98, O at 2.06, O at 2.12, O at 2.16, O at 2.17, O at 2.19 Å", "atoms_with_most_spin": [{"atom": "In22", "spin": 0.04, "from_the_added_atom_angstrom": 6.5, "bonds": "O at 2.12, O at 2.12, O at 2.13, O at 2.21, O at 2.23 Å"}], "other_minima": [{"uncorrected_energy_over_this_in_hse06_ev": 0.33, "unpaired_electrons": 1}], "unpaired_electrons_tried_in_either_method": [1], "starts": {"HSE06": 3, "r²SCAN": 8}, "largest_force_ev_per_angstrom": 0.02, "relaxed_positions_of_atoms_that_moved_over_0.15_angstrom": {"O79": [10.24, 5.6, 1.19]}}, {"charge": "−1", "unpaired_electrons": 0, "carriers": "some spread over the cell", "bonds_of_the_added_Zr": "O at 1.98, O at 2.06, O at 2.12, O at 2.16, O at 2.17, O at 2.19 Å", "other_minima": [{"uncorrected_energy_over_this_in_hse06_ev": 0.53, "unpaired_electrons": 2}], "unpaired_electrons_tried_in_either_method": [0, 2], "starts": {"HSE06": 4, "r²SCAN": 11}, "largest_force_ev_per_angstrom": 0.016, "relaxed_positions_of_atoms_that_moved_over_0.15_angstrom": {"O79": [10.24, 5.6, 1.19]}}]}